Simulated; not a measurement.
{"formula": "NpP2BrO8", "space_group": "P-1", "property": "magnetic ground state among collinear orders", "method": {"name": "r²SCAN", "program": "dft", "known_error": "On compounds of Ce, Yb and the actinides in our tests, it told rightly whether a magnet has a net moment or is an antiferromagnet in 29 of 41, and gave moments to 30 of 43 that have no magnetic order."}, "notes": ["The moments are spins alone, and a site's is that within a sphere whose radius is about 0.4 of its atom's shortest bond.", "A label such as O4 counts that element's sites, in the structure's order.", "The values with spin–orbit coupling rest on a further run, with no atom moved and the spins started along c. All the others leave it out. A small change in an actinide's spin doesn't show that the coupling matters little.", "A partly filled 5f shell has several states in r²SCAN, and a calculation can end in one that is up to 0.1 eV per atom above the lowest, with another gap and another ranking of the magnetic orders. An order of the 5f electrons can distort a crystal far more here than it really does: in our tests it strained a cubic one by 3.5%.", "The moments on neptunium are the spins alone, without the orbital moment, which opposes the spin and is usually as large or larger. The real moments on neptunium, and their order, may be quite different, or they may vanish.", "r²SCAN puts the filled 5f levels of neptunium too high and the empty ones too low, so the real gap may be much wider than r²SCAN's, as it was by 1.5 to 2 eV in our tests of three dioxides."], "caution": "Some of these results are doubtful; see the notes after them.", "values": {"magnetic_order": "ferromagnetic", "kind_of_order_is_decided_in_this_method": false, "net_moment_μB_per_formula_unit": 2.0, "magnetisation_T": 0.12, "site_moments_μB": {"Np": 1.83, "O4": -0.04}, "with_spin_orbit": {"sizes_of_spin_moments_μB": {"Np": 1.69}, "net_spin_moment_μB_per_formula_unit": 1.87}, "without_it_on_the_same_k_points": {"sizes_of_spin_moments_μB": {"Np": 1.83}, "net_spin_moment_μB_per_formula_unit": 2.0}}, "structure": {"cell": {"a": 5.457, "b": 5.48, "c": 7.652, "alpha": 82.47, "beta": 89.19, "gamma": 61.42}, "sites": [["Np", "1a", 0, 0, 0], ["P", "2i", 0.3233, 0.3988, 0.7767], ["Br", "1f", 0.5, 0, 0.5], ["O", "2i", 0.1567, 0.7041, 0.8118], ["O", "2i", 0.2144, 0.2206, 0.8914], ["O", "2i", 0.2984, 0.3904, 0.5809], ["O", "2i", 0.3658, 0.7176, 0.1587]], "relaxed_in": "r²SCAN", "starting_structure": "a calculated one from the Alexandria database"}, "ground_state": {"method": "r²SCAN", "program": "dft", "energy_above_hull_meV_per_atom": 67}, "notes_on_the_results": {"notes": ["By their coarse meshes of k-points, the list's energies can be several meV off.", "The runs in the list of orders had another structure, spin state or filling of the orbitals than the ground state, so their energies don't measure the coupling of its spins.", "The crystal's relaxation began in space group C2/m with 12 atoms in the primitive cell, and didn't keep that symmetry.", "The magnetic order is undecided, since an order that lay near or below parallel spins in rougher runs has no final run on this structure. The values are for the lowest that has one.", "This is the lowest state found from 16 collinear starts. The list's distances and energies, per Np, are from rougher runs with fewer k-points, on one structure from earlier in the search, far from the final one. With the two compared states relaxed and with the full k-points, the best other state lies 2.5 meV per Np higher. The list leaves out further states, from +12.5 up. In the list, the states at −73, −37 and 0 are metals.", "Parallel spins gain 147 meV per Np by a distortion that changes the crystal's symmetry, to which an opposed order led. Much of that gain may come from another filling of the f orbitals, and not from the atoms' moves.", "Another order, which lay 64 meV per Np below parallel spins in the rougher runs, has no final run on this state's structure. So their lead may be smaller."]}}